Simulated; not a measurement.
{"formula": "BaSrCuGeSi2", "space_group": "Fmmm", "property": "relaxed structure and formation energy", "method": {"name": "r²SCAN", "program": "dft", "known_error": "On alloys and other crystals with few anions or none in our tests, it missed measured formation enthalpies by 0.05 eV per atom and volumes by 1.5% on average. Its competing phases and elements may have used any of our builds. Put on one zero, their energies agreed within 0.13 meV per atom in nine of ten, but about one magnetic run in fifty ended in another state."}, "notes": ["A learned potential took the relaxation's first steps, and DFT finished it. No distortion of lower symmetry was looked for, except any that an order of spins or orbitals brings, so the crystal may be unstable against one.", "The hull is built from a list of measured and predicted phases of these elements, in the same method. Most of those were relaxed by a learned potential and then loosely by DFT, which in a few left the potential's cell as it was.", "In our tests the cohesive energies of 22 transition metals missed by 0.4 eV per atom on average, and a compound carries its elements' errors in proportion.", "The states at the Fermi level are averaged over about 0.1 eV.", "Our list of phases has no other structure of this formula, so none was compared."], "values": {"formation_energy_eV_per_atom": -0.539, "energy_above_hull_meV_per_atom": 19, "cohesive_energy_eV_per_atom": 4.03, "band_gap_eV": 0.0, "states_at_fermi_level_per_eV_per_atom": 0.16, "unenhanced_sommerfeld_coefficient_mJ_per_K2_per_mol_of_atoms": 0.38, "density_g_per_cm3": 4.73, "volume_Å3_per_atom": 24.43, "magnetic_order": "none", "dimensions_of_bonding": 3, "is_polar": false, "nearest_neighbours_Å": {"Cu–Si": 2.33, "Ge–Si": 2.47, "Sr–Ge": 3.36, "Ba–Ge": 3.42}, "neighbours": {"Ba": "4 Ge at 3.42 Å, 4 Cu at 3.44 Å, 4 Si at 3.45 Å, 2 Ba at 4.16 Å and 4 Sr at 4.20 Å", "Sr": "2 Ge at 3.36 Å, 8 Si (4 at 3.38 and 4 at 3.42 Å), 2 Cu at 3.41 Å, 2 Sr at 4.17 Å and 4 Ba at 4.20 Å", "Cu": "2 Si at 2.33 Å, 1 Ge at 2.55 Å, 2 Sr at 3.41 Å and 4 Ba at 3.44 Å", "Ge": "2 Si at 2.47 Å, 1 Cu at 2.55 Å, 2 Sr at 3.36 Å and 4 Ba at 3.42 Å", "Si": "1 Cu at 2.33 Å, 1 Si at 2.36 Å, 1 Ge at 2.47 Å, 4 Sr (2 at 3.38 and 2 at 3.42 Å) and 2 Ba at 3.45 Å"}, "lowest_mixture_of_other_formulas": [{"formula": "Sr2CuSi3", "space_group": "Fmmm", "share_of_atoms": 0.5, "formation_energy_eV_per_atom": -0.549, "structure_is_from": "OQMD"}, {"formula": "Ba2CuGe3", "space_group": "Fmmm", "share_of_atoms": 0.333, "formation_energy_eV_per_atom": -0.602, "structure_is_from": "OQMD"}, {"formula": "Ba2CuSi3", "space_group": "Fddd", "share_of_atoms": 0.167, "formation_energy_eV_per_atom": -0.499, "structure_is_by_analogy": true}], "energy_above_that_mixture_meV_per_atom": 19}, "structure": {"cell": {"a": 8.327, "b": 9.656, "c": 14.581}, "sites": [["Ba", "8f", 0.25, 0.25, 0.25], ["Sr", "8h", 0, 0.2425, 0], ["Cu", "8i", 0, 0, 0.3396], ["Ge", "8i", 0, 0, 0.165], ["Si", "16n", 0.243, 0, 0.419]], "relaxed_in": "r²SCAN", "before_relaxation": {"source": "a calculated one from the Open Quantum Materials Database", "space_group": "Fmmm", "cell": {"a": 8.396, "b": 9.605, "c": 14.673}, "sites": [["Ba", "8f", 0.25, 0.25, 0.25], ["Sr", "8h", 0, 0.2429, 0], ["Cu", "8i", 0, 0, 0.3394], ["Ge", "8i", 0, 0, 0.1642], ["Si", "16n", 0.243, 0, 0.4194]]}}, "notes_on_the_results": {"notes": ["The formation energy is relative to bcc Ba, fcc Sr (ferromagnetic in r²SCAN, unlike the real metal; the moments lower that metal by about 8 meV per Sr atom), fcc Cu, diamond Ge and diamond Si.", "No moments survive from a start with parallel spins.", "It has no gap, as the valence and conduction bands overlap, by at least 0.53 eV."]}, "run_times": {"relaxation_and_ground_state": ["The learned potential PET-MAD, first guess at the structure, which DFT may not use (12 atoms): 14 s on 4 vCPUs (AMD EPYC).", "r²SCAN single point, 4 runs (12 atoms): from 14 s (128 k-points, light settings) to 31 s (288 k-points) on 4 vCPUs (AMD EPYC), summing to 89 s.", "r²SCAN relaxation (12 atoms, 147 k-points, 5 steps): 12 s on 16 vCPUs (AMD EPYC).", "r²SCAN single point with band energies, 2 runs (12 atoms, 144 k-points): 15 s (bands at 137 k-points) and 25 s (bands at 451 k-points) on 16 vCPUs (AMD EPYC).", "r²SCAN single point with band energies, 2 runs (12 atoms, 144 k-points): 17 s (bands at 14 k-points) and 17 s (bands at 8 k-points) on 4 vCPUs (AMD EPYC).", "Together these used 23 vCPU-minutes."]}}